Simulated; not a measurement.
{"formula": "InSbCl6", "space_group": "P3", "property": "band gap", "method": {"name": "HSE06, without phonons or spin–orbit coupling, but for the values that name the coupling", "program": "dft", "known_error": "In our tests on 31 oxides and halides of Zn, Cd, Ga, In, Ge, Sn or Sb, HSE06's gap was nearly always narrower than the measured one, by 0.55 eV on average."}, "notes": ["The change that spin–orbit coupling makes to the gap is from HSE06 made self-consistent with it.", "The remaining notes are on the crystal's structure and ground state.", "The crystal's structure is within 0.1 Å of space group P312."], "caution": "The crystal's structure or ground state is in some doubt; see the notes after the results.", "structure": {"cell": {"a": 6.58, "c": 5.986}, "sites": [["In", "1a", 0, 0, 0], ["Sb", "1b", "1/3", "2/3", 0.0006], ["Cl", "3d", 0.0026, 0.6868, 0.2434], ["Cl", "3d", 0.0088, 0.3187, 0.7545]], "relaxed_in": "r²SCAN+rVV10", "starting_structure": "a calculated one from the Open Quantum Materials Database"}, "values": {"band_gap_eV": 3.67, "gap_type": "indirect", "valence_top_at": "A", "conduction_bottom_at": "Γ", "least_direct_gap_eV": 3.92, "least_direct_gap_at": "A", "band_gap_with_spin_orbit_eV": 3.66, "least_direct_gap_with_spin_orbit_eV": 3.75}, "ground_state": {"method": "r²SCAN+rVV10", "program": "dft", "energy_above_hull_meV_per_atom": 51, "band_gap_eV": 3.01, "band_gap_with_spin_orbit_eV": 3.01, "magnetic_order": "none"}, "notes_on_the_results": {"notes": ["The remaining notes are on the crystal's structure and ground state.", "The crystal's relaxation began in space group P1 with 8 atoms in the primitive cell, and ended within 0.03 Å of the higher symmetry of space group P3.", "Started from a learned potential's guess instead, DFT relaxes the crystal into another form, with space group P1 and 27.91 Å³ per atom, which is 4 meV per atom lower."]}, "run_times": {"this_property": ["HSE06 single point with band energies, 2 runs (8 atoms): 11 s (3×3×3 k-mesh, bands at 1 k-point) and 19 s (36 k-points, bands at 9 k-points) on 16 vCPUs.", "HSE06+SOC single point with band energies (8 atoms, 3×3×3 k-mesh, bands at 1 k-point): 96 s on 16 vCPUs (Intel Xeon).", "Together these used 34 vCPU-minutes."]}}